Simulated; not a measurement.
{"series": "A free film of brookite (Pbca) TiO2 with (001) faces, at its crystal's own lattice, bare", "what_changes": "the thickness", "about": "These values are gathered from the members' own records, and the series may have further members that aren't given here. A pair of members is compared in the methods that have both. The methods disagree on it if two put it in opposite orders, each by more than any stated margin, and it's otherwise too close to tell if one is within that margin. Signs are counted likewise. A percentage is null where the mean size is within the margin. Agreement between methods doesn't show that they're right.", "quantities": [{"quantity": "the mean surface energy of its two faces, in J/m²", "methods_and_checks": ["Single points, in VASP unless another code is named, on r²SCAN+rVV10 structures that the learned potential PET-MAD searched, at 0 K with static nuclei. One-shot HSE06 is HSE06's energy and levels on r²SCAN+rVV10's orbitals, without self-consistency. r²SCAN+rVV10's bare surface energies, as means over Wulff shapes, against 17 measured on oxides, nearly all by calorimetry on powders: 28% off on average (our mark is 25%), and 7 are too large in size; the changes between them are 79% off (mark 50%), and 37 of 49 go the right way. This missed our marks. The measurements disagree too: monoclinic ZrO2 has 3.45 J/m² by its heat of solution (Radha et al., 2009), and 1.93 by that of adsorbing water (Drazin and Castro, 2015). r²SCAN+rVV10's shifts of the outer atoms, against 18 from diffraction on TiO2, Al2O3, MgO and ZnO: 64% off on average (our mark is 40%), and 12 are too large in size; 16 of 18 have the right sign. This missed our marks. A search with twice the effort, from another seed, found a lower form, by over 0.02 J/m², in 0 of 40 bare films that keep their phase. The largest gain was 0.00 J/m², or 0% of their mean surface energy. The records give the forms so found, but a film with no such start may have missed as much."], "members": [{"member": "2 layers", "note": "It has left its phase, as it was cut."}, {"member": "3 layers", "note": "A film that we count as having left this phase is 0.38 J/m² lower in r²SCAN+rVV10. Any faces with which it leaves its phase are passed over, so its faces needn't be those that it has at other thicknesses.", "r²SCAN+rVV10": 1.499, "r²SCAN": 1.287, "PBEsol": 1.182, "LDA": 1.434, "one-shot HSE06": 1.182, "HSE06": 1.19}, {"member": "4 layers", "note": "A film that we count as having left this phase is 0.10 J/m² lower in r²SCAN+rVV10. Any faces with which it leaves its phase are passed over, so its faces needn't be those that it has at other thicknesses.", "r²SCAN+rVV10": 1.396, "r²SCAN": 1.175, "PBEsol": 1.075, "LDA": 1.335, "one-shot HSE06": 1.051, "HSE06": 1.061}, {"member": "5 layers", "note": "It lies on another cut of the crystal than the one that breaks the fewest bonds, on which it ended higher or left its phase. Like films may lie on either cut, and a difference between them can be mainly due to that.", "r²SCAN+rVV10": 1.308, "r²SCAN": 1.026, "PBEsol": 0.905, "LDA": 1.212, "one-shot HSE06": 0.786}, {"member": "6 layers", "note": "It lies on another cut of the crystal than the one that breaks the fewest bonds, on which it ended higher or left its phase. Like films may lie on either cut, and a difference between them can be mainly due to that.", "r²SCAN+rVV10": 1.314, "r²SCAN": 1.03, "PBEsol": 0.91, "LDA": 1.216, "one-shot HSE06": 0.79}, {"member": "7 layers", "note": "It lies on another cut of the crystal than the one that breaks the fewest bonds, on which it ended higher or left its phase. Like films may lie on either cut, and a difference between them can be mainly due to that.", "r²SCAN+rVV10": 1.311, "r²SCAN": 1.027, "PBEsol": 0.907, "LDA": 1.212, "one-shot HSE06": 0.788}, {"member": "10 layers", "note": "It lies on another cut of the crystal than the one that breaks the fewest bonds, on which it ended higher or left its phase. Like films may lie on either cut, and a difference between them can be mainly due to that.", "r²SCAN+rVV10": 1.309, "r²SCAN": 1.025, "PBEsol": 0.905, "LDA": 1.211, "one-shot HSE06": 0.786}], "agreement": {"margin": 0.02, "all methods": {"on_each_member's_sign": {"agree": 6, "disagree": 0}, "on_each_pair's_order": {"agree": 9, "disagree": 0, "too_close_to_tell": 6}}, "r²SCAN against r²SCAN+rVV10": {"on_each_member's_sign": {"agree": 6, "disagree": 0}, "on_each_pair's_order": {"agree": 9, "disagree": 0, "too_close_to_tell": 6}, "mean_difference": -0.261, "mean_absolute_difference_as_percent_of_the_mean_size": 19.3, "mean_absolute_difference_in_changes_between_members_as_percent_of_their_mean_size": 45.2}, "PBEsol against r²SCAN+rVV10": {"on_each_member's_sign": {"agree": 6, "disagree": 0}, "on_each_pair's_order": {"agree": 9, "disagree": 0, "too_close_to_tell": 6}, "mean_difference": -0.376, "mean_absolute_difference_as_percent_of_the_mean_size": 27.7, "mean_absolute_difference_in_changes_between_members_as_percent_of_their_mean_size": 56.2}, "LDA against r²SCAN+rVV10": {"on_each_member's_sign": {"agree": 6, "disagree": 0}, "on_each_pair's_order": {"agree": 9, "disagree": 0, "too_close_to_tell": 6}, "mean_difference": -0.0862, "mean_absolute_difference_as_percent_of_the_mean_size": 6.4, "mean_absolute_difference_in_changes_between_members_as_percent_of_their_mean_size": 23.9}, "one-shot HSE06 against r²SCAN+rVV10": {"on_each_member's_sign": {"agree": 6, "disagree": 0}, "on_each_pair's_order": {"agree": 9, "disagree": 0, "too_close_to_tell": 6}, "mean_difference": -0.459, "mean_absolute_difference_as_percent_of_the_mean_size": 33.8, "mean_absolute_difference_in_changes_between_members_as_percent_of_their_mean_size": 128.8}, "HSE06 against r²SCAN+rVV10": {"on_each_member's_sign": {"agree": 2, "disagree": 0}, "on_each_pair's_order": {"agree": 1, "disagree": 0}, "mean_difference": -0.322, "mean_absolute_difference_as_percent_of_the_mean_size": 22.2, "mean_absolute_difference_in_changes_between_members_as_percent_of_their_mean_size": 25.2}}}, {"quantity": "the film's energy over the compound's usual crystal, in meV per cation", "methods_and_checks": ["Single points, in VASP unless another code is named, on r²SCAN+rVV10 structures that the learned potential PET-MAD searched, at 0 K with static nuclei. One-shot HSE06 is HSE06's energy and levels on r²SCAN+rVV10's orbitals, without self-consistency. r²SCAN+rVV10's bare surface energies, as means over Wulff shapes, against 17 measured on oxides, nearly all by calorimetry on powders: 28% off on average (our mark is 25%), and 7 are too large in size; the changes between them are 79% off (mark 50%), and 37 of 49 go the right way. This missed our marks. The measurements disagree too: monoclinic ZrO2 has 3.45 J/m² by its heat of solution (Radha et al., 2009), and 1.93 by that of adsorbing water (Drazin and Castro, 2015). r²SCAN+rVV10's shifts of the outer atoms, against 18 from diffraction on TiO2, Al2O3, MgO and ZnO: 64% off on average (our mark is 40%), and 12 are too large in size; 16 of 18 have the right sign. This missed our marks. A search with twice the effort, from another seed, found a lower form, by over 0.02 J/m², in 0 of 40 bare films that keep their phase. The largest gain was 0.00 J/m², or 0% of their mean surface energy. The records give the forms so found, but a film with no such start may have missed as much."], "members": [{"member": "2 layers", "note": "It has left its phase, as it was cut.", "r²SCAN+rVV10": 726.6, "r²SCAN": 528.2, "PBEsol": 444.3, "LDA": 680.6, "one-shot HSE06": 338.8, "HSE06": 349.1}, {"member": "3 layers", "note": "A film that we count as having left this phase is 0.38 J/m² lower in r²SCAN+rVV10. Any faces with which it leaves its phase are passed over, so its faces needn't be those that it has at other thicknesses.", "r²SCAN+rVV10": 761.9, "r²SCAN": 639.1, "PBEsol": 571.2, "LDA": 712.2, "one-shot HSE06": 570.9, "HSE06": 575.5}, {"member": "4 layers", "note": "A film that we count as having left this phase is 0.10 J/m² lower in r²SCAN+rVV10. Any faces with which it leaves its phase are passed over, so its faces needn't be those that it has at other thicknesses.", "r²SCAN+rVV10": 527.4, "r²SCAN": 428.4, "PBEsol": 376.4, "LDA": 487.8, "one-shot HSE06": 366.3, "HSE06": 371.3}, {"member": "5 layers", "note": "It lies on another cut of the crystal than the one that breaks the fewest bonds, on which it ended higher or left its phase. Like films may lie on either cut, and a difference between them can be mainly due to that.", "r²SCAN+rVV10": 391.6, "r²SCAN": 290.7, "PBEsol": 239.9, "LDA": 345.5, "one-shot HSE06": 202.1}, {"member": "6 layers", "note": "It lies on another cut of the crystal than the one that breaks the fewest bonds, on which it ended higher or left its phase. Like films may lie on either cut, and a difference between them can be mainly due to that.", "r²SCAN+rVV10": 325.1, "r²SCAN": 238.6, "PBEsol": 194.1, "LDA": 283.8, "one-shot HSE06": 162.4}, {"member": "7 layers", "note": "It lies on another cut of the crystal than the one that breaks the fewest bonds, on which it ended higher or left its phase. Like films may lie on either cut, and a difference between them can be mainly due to that.", "r²SCAN+rVV10": 275.7, "r²SCAN": 199.6, "PBEsol": 159.7, "LDA": 237.9, "one-shot HSE06": 132.5}, {"member": "10 layers", "note": "It lies on another cut of the crystal than the one that breaks the fewest bonds, on which it ended higher or left its phase. Like films may lie on either cut, and a difference between them can be mainly due to that.", "r²SCAN+rVV10": 188.1, "r²SCAN": 130.8, "PBEsol": 98.9, "LDA": 156.8, "one-shot HSE06": 79.7}], "agreement": {"margin": 3.0, "all methods": {"on_each_member's_sign": {"agree": 7, "disagree": 0}, "on_each_pair's_order": {"agree": 20, "disagree": 1}}, "r²SCAN against r²SCAN+rVV10": {"on_each_member's_sign": {"agree": 7, "disagree": 0}, "on_each_pair's_order": {"agree": 21, "disagree": 0}, "mean_difference": -106.0, "mean_absolute_difference_as_percent_of_the_mean_size": 23.2, "mean_absolute_difference_in_changes_between_members_as_percent_of_their_mean_size": 18.8}, "PBEsol against r²SCAN+rVV10": {"on_each_member's_sign": {"agree": 7, "disagree": 0}, "on_each_pair's_order": {"agree": 21, "disagree": 0}, "mean_difference": -159.0, "mean_absolute_difference_as_percent_of_the_mean_size": 34.8, "mean_absolute_difference_in_changes_between_members_as_percent_of_their_mean_size": 26.5}, "LDA against r²SCAN+rVV10": {"on_each_member's_sign": {"agree": 7, "disagree": 0}, "on_each_pair's_order": {"agree": 21, "disagree": 0}, "mean_difference": -41.7, "mean_absolute_difference_as_percent_of_the_mean_size": 9.1, "mean_absolute_difference_in_changes_between_members_as_percent_of_their_mean_size": 2.8}, "one-shot HSE06 against r²SCAN+rVV10": {"on_each_member's_sign": {"agree": 7, "disagree": 0}, "on_each_pair's_order": {"agree": 20, "disagree": 1}, "mean_difference": -192.0, "mean_absolute_difference_as_percent_of_the_mean_size": 42.0, "mean_absolute_difference_in_changes_between_members_as_percent_of_their_mean_size": 34.1}, "HSE06 against r²SCAN+rVV10": {"on_each_member's_sign": {"agree": 3, "disagree": 0}, "on_each_pair's_order": {"agree": 2, "disagree": 1}, "mean_difference": -240.0, "mean_absolute_difference_as_percent_of_the_mean_size": 35.7, "mean_absolute_difference_in_changes_between_members_as_percent_of_their_mean_size": 94.4}}}, {"quantity": "the film's gap, in eV", "methods_and_checks": ["Single points, in VASP unless another code is named, on r²SCAN+rVV10 structures that the learned potential PET-MAD searched, at 0 K with static nuclei. One-shot HSE06 is HSE06's energy and levels on r²SCAN+rVV10's orbitals, without self-consistency. The crystals' ionisation energies in HSE06, one-shot or self-consistent, against 9 from photoemission on oxides and GaN: 7% off on average (our mark is 10%), and 3 are too large in size; the changes between them are 71% off (mark 50%), and 24 of 27 go the right way. This missed our marks. A search with twice the effort, from another seed, found a lower form, by over 0.02 J/m², in 0 of 40 bare films that keep their phase. The largest gain was 0.00 J/m², or 0% of their mean surface energy. The records give the forms so found, but a film with no such start may have missed as much. One-shot gaps are wider than self-consistent ones by 10% in TiO2, 32% in CeO2, and within 5% of them in our other compounds that had both."], "members": [{"member": "2 layers", "note": "It has left its phase, as it was cut.", "r²SCAN+rVV10": 4.28, "one-shot HSE06": 5.87, "HSE06": 5.49}, {"member": "3 layers", "note": "A film that we count as having left this phase is 0.38 J/m² lower in r²SCAN+rVV10. Any faces with which it leaves its phase are passed over, so its faces needn't be those that it has at other thicknesses.", "r²SCAN+rVV10": 2.27, "one-shot HSE06": 3.89, "HSE06": 3.45}, {"member": "4 layers", "note": "A film that we count as having left this phase is 0.10 J/m² lower in r²SCAN+rVV10. Any faces with which it leaves its phase are passed over, so its faces needn't be those that it has at other thicknesses.", "r²SCAN+rVV10": 2.63, "one-shot HSE06": 4.19, "HSE06": 3.78}, {"member": "5 layers", "note": "It lies on another cut of the crystal than the one that breaks the fewest bonds, on which it ended higher or left its phase. Like films may lie on either cut, and a difference between them can be mainly due to that.", "r²SCAN+rVV10": 2.62, "one-shot HSE06": 4.19}, {"member": "6 layers", "note": "It lies on another cut of the crystal than the one that breaks the fewest bonds, on which it ended higher or left its phase. Like films may lie on either cut, and a difference between them can be mainly due to that.", "r²SCAN+rVV10": 2.52, "one-shot HSE06": 4.08}, {"member": "7 layers", "note": "It lies on another cut of the crystal than the one that breaks the fewest bonds, on which it ended higher or left its phase. Like films may lie on either cut, and a difference between them can be mainly due to that.", "r²SCAN+rVV10": 2.46, "one-shot HSE06": 4.01}, {"member": "10 layers", "note": "It lies on another cut of the crystal than the one that breaks the fewest bonds, on which it ended higher or left its phase. Like films may lie on either cut, and a difference between them can be mainly due to that.", "r²SCAN+rVV10": 2.43, "one-shot HSE06": 3.98}], "agreement": {"margin": 0.05, "all methods": {"on_each_member's_sign": {"agree": 7, "disagree": 0}, "on_each_pair's_order": {"agree": 19, "disagree": 0, "too_close_to_tell": 2}}, "one-shot HSE06 against r²SCAN+rVV10": {"on_each_member's_sign": {"agree": 7, "disagree": 0}, "on_each_pair's_order": {"agree": 19, "disagree": 0, "too_close_to_tell": 2}, "mean_difference": 1.57, "mean_absolute_difference_as_percent_of_the_mean_size": 57.3, "mean_absolute_difference_in_changes_between_members_as_percent_of_their_mean_size": 4.6}, "HSE06 against r²SCAN+rVV10": {"on_each_member's_sign": {"agree": 3, "disagree": 0}, "on_each_pair's_order": {"agree": 3, "disagree": 0}, "mean_difference": 1.18, "mean_absolute_difference_as_percent_of_the_mean_size": 38.6, "mean_absolute_difference_in_changes_between_members_as_percent_of_their_mean_size": 3.0}}}, {"quantity": "the crystal's ionisation energy through the film's faces, as their mean, in eV", "methods_and_checks": ["Single points, in VASP unless another code is named, on r²SCAN+rVV10 structures that the learned potential PET-MAD searched, at 0 K with static nuclei. One-shot HSE06 is HSE06's energy and levels on r²SCAN+rVV10's orbitals, without self-consistency. The crystals' ionisation energies in HSE06, one-shot or self-consistent, against 9 from photoemission on oxides and GaN: 7% off on average (our mark is 10%), and 3 are too large in size; the changes between them are 71% off (mark 50%), and 24 of 27 go the right way. This missed our marks. A search with twice the effort, from another seed, found a lower form, by over 0.02 J/m², in 0 of 40 bare films that keep their phase. The largest gain was 0.00 J/m², or 0% of their mean surface energy. The records give the forms so found, but a film with no such start may have missed as much. One-shot gaps are wider than self-consistent ones by 10% in TiO2, 32% in CeO2, and within 5% of them in our other compounds that had both."], "members": [{"member": "2 layers", "note": "It has left its phase, as it was cut."}, {"member": "3 layers", "note": "A film that we count as having left this phase is 0.38 J/m² lower in r²SCAN+rVV10. Any faces with which it leaves its phase are passed over, so its faces needn't be those that it has at other thicknesses.", "r²SCAN+rVV10": 7.45, "one-shot HSE06": 8.14, "HSE06": 8.2}, {"member": "4 layers", "note": "A film that we count as having left this phase is 0.10 J/m² lower in r²SCAN+rVV10. Any faces with which it leaves its phase are passed over, so its faces needn't be those that it has at other thicknesses.", "r²SCAN+rVV10": 7.43, "one-shot HSE06": 8.12, "HSE06": 8.16}, {"member": "5 layers", "note": "It lies on another cut of the crystal than the one that breaks the fewest bonds, on which it ended higher or left its phase. Like films may lie on either cut, and a difference between them can be mainly due to that.", "r²SCAN+rVV10": 8.86, "one-shot HSE06": 9.56}, {"member": "6 layers", "note": "It lies on another cut of the crystal than the one that breaks the fewest bonds, on which it ended higher or left its phase. Like films may lie on either cut, and a difference between them can be mainly due to that.", "r²SCAN+rVV10": 8.83, "one-shot HSE06": 9.53}, {"member": "7 layers", "note": "It lies on another cut of the crystal than the one that breaks the fewest bonds, on which it ended higher or left its phase. Like films may lie on either cut, and a difference between them can be mainly due to that.", "r²SCAN+rVV10": 8.87, "one-shot HSE06": 9.56}, {"member": "10 layers", "note": "It lies on another cut of the crystal than the one that breaks the fewest bonds, on which it ended higher or left its phase. Like films may lie on either cut, and a difference between them can be mainly due to that.", "r²SCAN+rVV10": 8.88, "one-shot HSE06": 9.57}], "agreement": {"margin": 0.05, "all methods": {"on_each_member's_sign": {"agree": 6, "disagree": 0}, "on_each_pair's_order": {"agree": 8, "disagree": 0, "too_close_to_tell": 7}}, "one-shot HSE06 against r²SCAN+rVV10": {"on_each_member's_sign": {"agree": 6, "disagree": 0}, "on_each_pair's_order": {"agree": 8, "disagree": 0, "too_close_to_tell": 7}, "mean_difference": 0.693, "mean_absolute_difference_as_percent_of_the_mean_size": 8.3, "mean_absolute_difference_in_changes_between_members_as_percent_of_their_mean_size": 0.7}, "HSE06 against r²SCAN+rVV10": {"on_each_member's_sign": {"agree": 2, "disagree": 0}, "on_each_pair's_order": {"agree": 0, "disagree": 0, "too_close_to_tell": 1}, "mean_difference": 0.74, "mean_absolute_difference_as_percent_of_the_mean_size": 9.9, "mean_absolute_difference_in_changes_between_members_as_percent_of_their_mean_size": null}}}, {"quantity": "the mean surface stress, in N/m", "methods_and_checks": ["Single points, in VASP unless another code is named, on r²SCAN+rVV10 structures that the learned potential PET-MAD searched, at 0 K with static nuclei. One-shot HSE06 is HSE06's energy and levels on r²SCAN+rVV10's orbitals, without self-consistency. It hasn't been checked against measurements. A search with twice the effort, from another seed, found a lower form, by over 0.02 J/m², in 0 of 40 bare films that keep their phase. The largest gain was 0.00 J/m², or 0% of their mean surface energy. The records give the forms so found, but a film with no such start may have missed as much."], "members": [{"member": "2 layers", "note": "It has left its phase, as it was cut."}, {"member": "3 layers", "note": "A film that we count as having left this phase is 0.38 J/m² lower in r²SCAN+rVV10. Any faces with which it leaves its phase are passed over, so its faces needn't be those that it has at other thicknesses.", "r²SCAN+rVV10": 2.29}, {"member": "4 layers", "note": "A film that we count as having left this phase is 0.10 J/m² lower in r²SCAN+rVV10. Any faces with which it leaves its phase are passed over, so its faces needn't be those that it has at other thicknesses.", "r²SCAN+rVV10": 1.6}, {"member": "5 layers", "note": "It lies on another cut of the crystal than the one that breaks the fewest bonds, on which it ended higher or left its phase. Like films may lie on either cut, and a difference between them can be mainly due to that.", "r²SCAN+rVV10": -1.71}, {"member": "6 layers", "note": "It lies on another cut of the crystal than the one that breaks the fewest bonds, on which it ended higher or left its phase. Like films may lie on either cut, and a difference between them can be mainly due to that.", "r²SCAN+rVV10": -1.73}, {"member": "7 layers", "note": "It lies on another cut of the crystal than the one that breaks the fewest bonds, on which it ended higher or left its phase. Like films may lie on either cut, and a difference between them can be mainly due to that.", "r²SCAN+rVV10": -1.74}, {"member": "10 layers", "note": "It lies on another cut of the crystal than the one that breaks the fewest bonds, on which it ended higher or left its phase. Like films may lie on either cut, and a difference between them can be mainly due to that.", "r²SCAN+rVV10": -1.72}]}]}